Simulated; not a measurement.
{"formula": "OsSi", "space_group": "P2_13", "property": "an insulator's band gap by Slater's half-occupation idea, a semilocal stand-in for GW", "method": {"name": "the DFT-1/2 method, starting from the crystal as relaxed in r²SCAN", "program": "VASP 6.6.1; Quantum ESPRESSO 7.5 for the free atoms' tabulated potentials", "run_in": "PBEsol-1/2", "in_general": "Ferreira, Marques and Teles's method (2008) adds to PBEsol the change in an atom's potential on losing half an electron, cut off to give the widest gap. It is self-consistent, without spin–orbit coupling. Against Tran and Blaha's measured gaps (2017), ours average 0.3 eV too wide for 32 semiconductors (at worst 1.0), and too narrow for five wide-gap oxides (0.5), seven wide-gap halides (1.0), and copper(I) oxide and halides (0.9). Quantum ESPRESSO's atomic code gives that change in the potential, and VASP the levels. Our own scripts trim the change, add it to the PAW data, choose the shells and radii, and find the band edges."}, "values": {"band_gap_in_PBEsol-1/2_in_eV": null, "excess_of_the_least_direct_gap_over_the_band_gap_in_PBEsol-1/2_in_eV": null}, "structure": {"cell": {"a": 4.758}, "sites": [["Os", "4a", 0.1264, 0.1264, 0.1264], ["Si", "4a", 0.4145, 0.4145, 0.4145]], "relaxed_in": "r²SCAN", "starting_structure": "a measured one from the Crystallography Open Database"}, "notes_on_the_results": {"notes": ["Band gap in PBEsol-1/2, by VASP, on the structure that r²SCAN gave: no value, since correcting Os 5d doesn't widen PBEsol's gap of 0.49 eV.", "In plain PBEsol, the valence top's projection on the atoms' orbitals is 80% Os d and 11% Si p.", "The radius was scanned on a coarser k-mesh, where plain PBEsol gives a gap of 0.50 eV. With Os 5d's potential cut off at 2.07, 2.43 and 2.84 Å, the gap is 0.37, 0.41 and 0.48 eV, so it was left out.", "Band gap in r²SCAN itself, by our DFT code in the ground state: 0.61 eV, indirect, from a point near k = (0.29, 0, 0) to a point near k = (0.4, 0.04, 0). Here k is in the reciprocal axes of the conventional cell."]}, "run_times": {"this_calculation": ["VASP, PBEsol-1/2 ground state and band-edge search, with the coarser runs that choose the correction (8 atoms, 250 k-points): 1.8 min on 16 vCPUs (AMD EPYC)."]}}